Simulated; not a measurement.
{"material": "amorphous SiO₂/largely crystalline HfO₂ with an oxide layer of 50% Al and 50% Ga", "family": "dipole layers between amorphous silica and largely crystalline hafnia", "design": {"dopant": "Ga", "codopant": "Al", "share": 50}, "added_cations_1e14_per_cm2": {"Al": 3.63, "Ga": 3.63}, "method": "Learned potentials made this structure. NEP89 quenched the two films, and PET-MAD relaxed them, and then, with every mass set to 25 u, melted the middle of the stack at 5000 K, held it at 3200 K for 4.5 ps, cooled it to 1400 K in 9 ps and then to 100 K, and relaxed it. r²SCAN at 500 eV (PAW, Γ point, dipole correction) then relaxed it for up to 12 steps, towards 0.12 eV/Å. Atoms tagged 0 stayed where the potentials put them, and those tagged 2 moved as one body. The undoped stacks' and crystalline oxides' values were calculated beforehand in the DFT code, with the same PAW files. A threshold shift is the vacuum step of a blank, which is the same stack with a layer of HfO₂, less this stack's.", "check_against_measurements": "This method missed its check: for six elements, differences between mean shifts were 0.32 V off, where 0.25 was allowed and predicting no change gives 0.44. That supports a large change's direction, and not its size. The other quantities are unchecked. Measured with Al alone, in other stacks: +40 mV for each 10¹⁴/cm² (Suarez-Segovia et al., IEEE Electron Device Letters), and +0.12 V for 0.56 nm of its oxide (Zheng et al., IEEE Transactions on Electron Devices, 2022). No measured shift was compared for Ga.", "limits": "There is no silicon channel, gate metal or fixed charge, and the layer was put at the interface by hand. The potentials have no explicit long-range electrostatics. PET-MAD's energies favour large dipoles more than r²SCAN's do, so it probably exaggerates differences between layers. The slab's free faces can set its gap. The melt's height is fixed by an assumed volume for each oxide, which the added thickness mostly repeats.", "note": "This is one small glass. Its step scatters from glass to glass by 0.6 to 1.2 V, depending on the layer, so only the mean of many is a prediction. A state's shares are as the DFT code divides it among the atoms, and another division would give other shares.", "zero_of_the_shifts": "The blank only adds HfO₂ to HfO₂, which should shift nothing, yet its vacuum step lies 0.26 ± 0.05 V from that of the stack with no layer, for an unknown cause. So the zero of these shifts is unsure by about that much, and those from the blank were mostly more negative than the measured ones.", "threshold_shift_of_all_cells_V": {"mean": 0.173, "standard_error": 0.076, "cells": 128, "mean_from_the_stack_with_no_layer": 0.437}, "r2SCAN": {"vacuum_step_hafnia_less_silica_eV": -1.918, "slab_gap_eV": 3.863, "highest_filled_state_shares": {"Si": 0.0, "O": 0.94, "Hf": 0.04, "Al": 0.01, "Ga": 0.0}, "lowest_empty_state_shares": {"Si": 0.02, "O": 0.55, "Hf": 0.15, "Al": 0.03, "Ga": 0.26}, "threshold_shift_V": 0.139, "largest_force_left_eV_per_angstrom": 0.062, "dopants": {"Al": {"effective_coordination_number": 4.09, "oxygen_bond_angstrom": 1.778, "share_of_its_oxygens_on_Si": 0.43, "share_of_its_oxygens_on_Hf": 0.43}, "Ga": {"effective_coordination_number": 3.78, "oxygen_bond_angstrom": 1.86, "share_of_its_oxygens_on_Si": 0.23, "share_of_its_oxygens_on_Hf": 0.54}}, "Si_O_Si_bridges": 43, "oxygens_on_one_Si": 10, "O_O_bonds": 0}, "structure_from_the_learned_potentials": {"cell_angstrom": [10.5, 10.5, 29.0], "elements": "Si O O Si O O O O O O O O O O Si O O O O Si O Si O Si O O O Si O O Si O Si Si O O O O O Si O O Si Si Si Si Si O O O O O O Si Si O O O Si Si Si Si O O O O O O Si Si O O O O O Hf O O Hf Hf O O O Hf Hf O Hf O Hf O O Hf O O O O O O O O O O Hf Hf O Hf O Hf Hf Hf O O Hf O O O O O O O O Hf O O O O O O Hf O O Hf O Hf Hf O Hf O Hf Hf Hf O O O Al Ga O O Al O Al Al O Ga O O Ga O O O O Ga O O", "tags": "01100000110010110111111101010010011001101110101111100110110000110000011012222112121222122211122222122121112111112111221112112121122211112221212211111111111111111111", "positions_angstrom": [[5.218, 5.362, 8.213], [1.284, 6.372, 11.892], [7.915, 3.758, 9.618], [4.324, 3.213, 6.324], [1.137, 1.319, 6.14], [6.629, 0.207, 6.342], [0.399, 10.289, 8.294], [4.559, 6.758, 7.654], [1.582, 5.423, 9.375], [3.947, 2.536, 12.256], [2.836, 3.386, 5.682], [2.194, 7.564, 6.87], [0.826, 8.034, 10.064], [7.838, 1.337, 8.459], [1.428, 3.767, 9.343], [9.672, 5.862, 10.264], [4.456, 1.588, 6.453], [9.093, 9.434, 9.924], [6.513, 7.035, 11.628], [0.529, 1.984, 14.325], [5.26, 5.511, 9.802], [4.409, 9.856, 9.675], [5.356, 9.03, 10.689], [4.946, 1.529, 11.472], [0.028, 6.51, 5.721], [10.108, 10.315, 12.216], [10.154, 7.907, 7.875], [0.718, 6.437, 10.377], [5.563, 3.87, 5.448], [4.366, 4.037, 7.746], [2.485, 3.156, 12.229], [4.326, 9.26, 6.501], [7.028, 4.199, 6.15], [9.27, 4.608, 9.273], [0.617, 8.464, 16.109], [3.38, 8.829, 8.866], [7.637, 2.713, 6.358], [7.598, 9.48, 12.005], [5.615, 8.587, 13.499], [1.472, 2.885, 6.418], [3.94, 6.449, 11.976], [7.004, 1.492, 15.236], [6.256, 8.6, 11.984], [0.607, 7.782, 6.552], [2.587, 6.1, 12.826], [0.201, 0.11, 6.672], [8.788, 10.287, 11.275], [5.873, 4.621, 12.171], [8.774, 3.028, 16.447], [5.764, 0.983, 12.741], [9.435, 1.782, 14.188], [1.792, 2.91, 8.01], [9.182, 0.542, 6.361], [5.379, 5.9, 11.369], [7.528, 2.159, 9.839], [9.522, 5.233, 7.771], [5.979, 2.143, 10.356], [2.183, 3.262, 10.657], [10.381, 8.952, 9.107], [7.81, 1.194, 6.858], [5.103, 0.162, 6.894], [3.623, 8.076, 7.44], [10.361, 3.444, 9.53], [8.399, 1.33, 10.935], [5.194, 0.178, 8.502], [0.514, 9.245, 5.837], [6.644, 5.122, 7.445], [0.252, 3.848, 5.945], [9.777, 5.136, 6.184], [8.195, 2.524, 14.966], [2.567, 4.506, 13.1], [8.309, 4.967, 5.462], [9.114, 7.406, 17.752], [5.506, 8.445, 21.728], [5.507, 5.726, 21.543], [2.009, 6.98, 23.125], [2.008, 5.726, 21.543], [7.292, 9.806, 19.897], [0.313, 8.593, 18.199], [5.504, 1.725, 23.116], [9.071, 9.856, 17.931], [3.754, 0.432, 23.481], [2.38, 1.598, 17.164], [7.255, 9.562, 22.013], [0.256, 4.317, 22.031], [2.003, 3.2, 21.734], [5.517, 7.847, 15.302], [7.252, 2.872, 23.551], [9.003, 1.725, 23.119], [9.005, 3.203, 21.738], [8.974, 4.821, 17.956], [2.615, 10.45, 15.962], [2.116, 9.758, 17.958], [7.255, 8.126, 23.547], [1.999, 0.476, 21.53], [9.01, 5.731, 21.549], [9.002, 0.478, 21.53], [2.008, 8.447, 21.727], [0.207, 4.691, 20.026], [0.253, 2.871, 23.552], [5.504, 0.474, 21.529], [5.524, 9.758, 17.975], [3.755, 4.315, 22.023], [2.092, 0.863, 19.326], [0.264, 1.741, 19.158], [5.38, 5.807, 19.373], [3.757, 8.128, 23.546], [1.941, 5.594, 19.344], [7.46, 3.519, 18.113], [9.148, 6.048, 19.512], [3.741, 7.024, 19.658], [3.718, 4.578, 19.81], [5.506, 6.978, 23.126], [2.497, 6.872, 14.256], [7.239, 7.018, 19.512], [3.888, 1.763, 19.353], [7.252, 0.43, 23.486], [3.759, 5.683, 23.498], [5.408, 7.18, 17.689], [9.231, 8.276, 14.189], [1.13, 4.297, 17.761], [3.756, 9.563, 22.009], [7.21, 4.484, 19.862], [7.858, 3.892, 14.186], [7.257, 5.683, 23.503], [5.777, 4.43, 17.622], [9.007, 8.449, 21.735], [0.29, 9.811, 19.886], [9.148, 0.643, 19.445], [5.506, 3.199, 21.732], [0.264, 5.684, 23.506], [2.002, 1.725, 23.118], [7.309, 1.723, 18.958], [5.466, 0.604, 19.469], [7.263, 8.53, 18.174], [0.389, 7.124, 19.568], [0.257, 9.565, 22.011], [0.251, 0.43, 23.486], [9.009, 6.982, 23.132], [3.814, 8.409, 18.25], [7.255, 4.317, 22.028], [3.795, 9.766, 19.882], [3.753, 2.872, 23.547], [0.26, 8.128, 23.545], [2.125, 3.285, 16.734], [4.86, 4.542, 16.004], [1.337, 2.286, 12.985], [0.954, 0.393, 14.736], [10.168, 4.318, 16.685], [3.786, 8.714, 16.094], [5.452, 1.557, 14.371], [6.288, 4.491, 13.799], [5.245, 3.329, 14.663], [10.184, 9.698, 13.875], [10.383, 5.877, 15.781], [2.125, 7.019, 17.665], [9.291, 7.517, 15.819], [7.299, 8.19, 16.093], [3.891, 0.538, 10.669], [3.14, 4.599, 16.28], [4.039, 0.797, 15.06], [1.588, 6.778, 15.848], [0.79, 3.084, 15.509], [5.688, 5.86, 14.909]]}, "structure_after_r2SCAN": {"cell_angstrom": [10.5, 10.5, 29.0], "elements": "Si O O Si O O O O O O O O O O Si O O O O Si O Si O Si O O O Si O O Si O Si Si O O O O O Si O O Si Si Si Si Si O O O O O O Si Si O O O Si Si Si Si O O O O O O Si Si O O O O O Hf O O Hf Hf O O O Hf Hf O Hf O Hf O O Hf O O O O O O O O O O Hf Hf O Hf O Hf Hf Hf O O Hf O O O O O O O O Hf O O O O O O Hf O O Hf O Hf Hf O Hf O Hf Hf Hf O O O Al Ga O O Al O Al Al O Ga O O Ga O O O O Ga O O", "tags": "01100000110010110111111101010010011001101110101111100110110000110000011012222112121222122211122222122121112111112111221112112121122211112221212211111111111111111111", "positions_angstrom": [[5.218, 5.362, 8.213], [1.412, 6.38, 11.846], [7.955, 3.746, 9.632], [4.324, 3.213, 6.324], [1.137, 1.319, 6.14], [6.629, 0.207, 6.342], [0.399, 10.289, 8.294], [4.559, 6.758, 7.654], [1.612, 5.432, 9.356], [4.058, 2.533, 12.195], [2.836, 3.386, 5.682], [2.194, 7.564, 6.87], [0.824, 8.047, 10.073], [7.838, 1.337, 8.459], [1.458, 3.779, 9.323], [9.715, 5.863, 10.277], [4.456, 1.588, 6.453], [9.03, 9.402, 9.834], [6.602, 6.969, 11.531], [0.712, 1.621, 14.124], [5.309, 5.439, 9.787], [4.428, 9.826, 9.663], [5.392, 8.993, 10.669], [4.986, 1.469, 11.409], [0.028, 6.51, 5.721], [10.194, 10.165, 12.043], [10.154, 7.907, 7.875], [0.757, 6.442, 10.365], [5.563, 3.87, 5.448], [4.366, 4.037, 7.746], [2.546, 3.018, 12.121], [4.326, 9.26, 6.501], [7.028, 4.199, 6.15], [9.297, 4.615, 9.28], [0.807, 8.117, 15.959], [3.38, 8.829, 8.866], [7.637, 2.713, 6.358], [7.664, 9.408, 11.994], [5.741, 8.416, 13.461], [1.472, 2.885, 6.418], [4.079, 6.199, 11.975], [7.187, 1.132, 15.1], [6.325, 8.52, 11.924], [0.607, 7.782, 6.552], [2.68, 5.924, 12.749], [0.201, 0.11, 6.672], [8.805, 10.236, 11.209], [6.149, 4.497, 12.067], [9.005, 2.631, 16.275], [5.806, 0.81, 12.617], [9.616, 1.4, 14.038], [1.792, 2.91, 8.01], [9.182, 0.542, 6.361], [5.531, 5.767, 11.341], [7.565, 2.15, 9.837], [9.522, 5.233, 7.771], [6.012, 2.113, 10.32], [2.281, 3.214, 10.562], [10.381, 8.952, 9.107], [7.81, 1.194, 6.858], [5.103, 0.162, 6.894], [3.623, 8.076, 7.44], [10.398, 3.463, 9.559], [8.422, 1.294, 10.937], [5.194, 0.178, 8.502], [0.514, 9.245, 5.837], [6.644, 5.122, 7.445], [0.252, 3.848, 5.945], [9.777, 5.136, 6.184], [8.389, 2.15, 14.812], [2.458, 4.346, 13.02], [8.309, 4.967, 5.462], [9.371, 7.006, 17.602], [5.768, 8.02, 21.526], [5.769, 5.301, 21.341], [2.271, 6.556, 22.923], [2.27, 5.302, 21.341], [7.555, 9.384, 19.704], [0.559, 8.188, 18.042], [5.766, 1.3, 22.914], [9.326, 9.461, 17.747], [4.016, 0.007, 23.279], [2.51, 1.215, 17.006], [7.517, 9.138, 21.811], [0.518, 3.893, 21.829], [2.265, 2.775, 21.532], [5.75, 7.53, 15.198], [7.515, 2.447, 23.349], [9.265, 1.3, 22.917], [9.268, 2.778, 21.536], [9.188, 4.433, 17.755], [2.791, 10.079, 15.788], [2.357, 9.366, 17.783], [7.517, 7.702, 23.345], [2.261, 0.052, 21.328], [9.272, 5.306, 21.347], [9.265, 0.053, 21.328], [2.27, 8.022, 21.525], [0.463, 4.271, 19.824], [0.516, 2.447, 23.35], [5.766, 0.049, 21.327], [5.81, 9.349, 17.764], [4.018, 3.89, 21.821], [2.337, 0.465, 19.133], [0.511, 1.348, 19.013], [5.633, 5.406, 19.172], [4.019, 7.704, 23.344], [2.187, 5.181, 19.141], [7.693, 3.118, 17.926], [9.404, 5.633, 19.317], [4.003, 6.61, 19.451], [3.967, 4.16, 19.609], [5.769, 6.554, 22.924], [2.709, 6.653, 14.193], [7.476, 6.603, 19.321], [4.156, 1.334, 19.109], [7.515, 0.006, 23.284], [4.021, 5.259, 23.296], [5.653, 6.794, 17.469], [9.54, 7.895, 13.938], [1.321, 3.94, 17.538], [4.019, 9.138, 21.807], [7.471, 4.058, 19.673], [8.071, 3.528, 14.046], [7.519, 5.259, 23.301], [6.025, 4.051, 17.449], [9.269, 8.025, 21.533], [0.543, 9.408, 19.698], [9.401, 0.251, 19.253], [5.768, 2.774, 21.53], [0.526, 5.259, 23.304], [2.265, 1.3, 22.916], [7.567, 1.314, 18.769], [5.736, 0.193, 19.261], [7.543, 8.127, 18.003], [0.65, 6.708, 19.398], [0.52, 9.14, 21.809], [0.513, 0.005, 23.284], [9.271, 6.557, 22.93], [4.061, 8.024, 18.064], [7.518, 3.892, 21.826], [4.072, 9.351, 19.685], [4.016, 2.448, 23.345], [0.523, 7.703, 23.343], [2.318, 2.9, 16.545], [5.079, 4.23, 15.859], [1.472, 1.992, 12.776], [1.18, 0.034, 14.491], [10.366, 3.953, 16.47], [4.023, 8.396, 15.949], [5.619, 1.262, 14.281], [6.527, 4.199, 13.673], [5.475, 3.034, 14.522], [10.374, 9.376, 13.611], [10.568, 5.527, 15.586], [2.355, 6.643, 17.492], [9.512, 7.194, 15.61], [7.605, 7.804, 15.894], [3.889, 0.496, 10.654], [3.365, 4.208, 16.146], [4.207, 0.517, 14.972], [1.758, 6.429, 15.713], [0.998, 2.715, 15.306], [5.919, 5.557, 14.782]]}, "run_times": ["melt and quench of 2 cells with the learned potential PET-MAD, 64 runs (164 atoms): 2,013 to 5,082 s each on 4 vCPUs (AMD EPYC, Intel Xeon).", "r²SCAN relaxation, 128 runs (164 atoms): 107 to 628 s each on 16 vCPUs (AMD EPYC, Intel Xeon).", "HSE06 single point, 4 runs (164 atoms): 346 to 918 s each on 16 vCPUs (AMD EPYC, Intel Xeon)."]}